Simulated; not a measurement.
{"step": "SiI2CH3* → CH3* + SiI2*", "face": "Mo₃Si(110)", "about": "Part of a network of reactions for the thermal atomic layer deposition of Mo3Si on itself. The slab was cut from the crystal at rev-vdW-DF2's lattice (a = 4.891 Å), and is 6.7 Å thick, with its lowest 44% of atoms held and Si outermost. In rev-vdW-DF2 it had the lowest surface energy of 15 endings of 5 low-index faces that aren't polar, each in its smallest cell, at chemical potentials midway between those of the film's equilibria with its two neighbouring solids. In rev-vdW-DF2's tests of this slab with Cl, CO and an adatom, a finer k-mesh than the energies' moved an energy of adsorption by up to 0.008 eV (0.5%), a wider cell (where the site was the same) by 0.005 eV (0.3%), and more held layers by 0.05 eV (3.1%), where the percentages are of those energies' mean size.", "method": "Plane-wave PAW DFT in our DFT code. rev-vdW-DF2 made the structures and vibrations, from starts that learned potentials proposed, and r²SCAN+rVV10, optB88-vdW and RPBE are single points on those structures. optB88-vdW is close kin to rev-vdW-DF2, so their agreement shows little, and RPBE has no dispersion, so it binds large fragments too weakly. A star marks what is adsorbed. Each fragment is alone in its cell on a clean face, where a film that grows is crowded and rough. Energies are electronic, with no zero-point energy unless they say so. The slab is Mo48Si24, with its lowest 32 atoms held, in a cell of 1.35 nm² by 25 Å, with a dipole correction. Its k-mesh is 2×2 shifted for structures and 3×3 shifted for energies, which are extrapolated from a Gaussian smearing of 0.2 eV. Each energy had a search for lower electronic states. rev-vdW-DF2's also tested for a magnet, and the other methods have spin only where it found one. Wavenumbers are with the slab held still, so by the reduced mass the stretch of a bond to one of its atoms is too low, by up to about half where that atom is much the lighter. Reactants and products are each at their lowest found, and apart, from runs that aren't among those timed here. Atoms count as bonded within 1.22 times the sum of their covalent radii plus 0.1 Å, and hollows of different stacking aren't told apart.", "search": "The learned potential PET-MAD began 18 scans and 40 guesses with the bonds half made, and refined the lowest, which it also tried at 24 other places. Another learned potential climbed from 32 copies of the lowest tops. DFT tried 2 of the lowest paths, and a lower one may exist. Moves between sites and conformers are taken to be faster than the step. One calculator jumped between all these structures, which is the likely cause of any warning on its trajectory's energy.", "known_errors": ["Against 15 barriers of small molecules on Ru, Rh, Ir and NiAl, derived from measurements (three are those of functionals that match molecular beams, one of them RPBE), the mean absolute error was 0.41 eV (46% of the mean size) in rev-vdW-DF2, 0.50 (55%) in r²SCAN+rVV10, 0.35 (39%) in optB88-vdW and 0.16 (18%) in RPBE. On average rev-vdW-DF2 put the 7 from the gas 0.56 eV (77%) too low, the 5 splittings on the surface 0.29 eV (31%) too low and the 3 recombinations 0.28 eV (22%) too high. In rev-vdW-DF2, 29 differences between them of over 0.2 eV (0.87 on average) were 58% off, and 86% had the right sign. So rev-vdW-DF2 missed our pass mark (0.2 eV and 25%, with differences under 50% off and 85% right in sign). RPBE met it. Trends between faces are barely tested. No measured case had a halogen, a precursor or a large ligand, or was on Mo or a silicide.", "A random 162 steps were searched again on PET-MAD alone, about three times as hard and from another seed. In rev-vdW-DF2 its top was over 0.1 eV lower (about 14% of a typical barrier) in 24, and that much higher in 11. Only 10 of the lower ones were converged saddles that lead to the products, and those were at most 0.5 eV lower.", "As a test of the program alone, VASP made r²SCAN+rVV10 single points on the same structures for 1099 steps of smaller fragments without spin. Its barriers differed from our DFT code's by a mean 0.004 eV (0.6% of their mean size), and by at most 0.03."], "outcome": "The top is a saddle that was converged on DFT's forces, with a negative curvature along its mode. DFT relaxations from its two sides gave the structures before and after it. Those could stop at 0.05 eV/Å, so either may be a shelf and no true minimum.", "top_above_the_reactants_eV": {"rev-vdW-DF2": 1.48, "r²SCAN+rVV10": 1.52, "optB88-vdW": 1.52, "RPBE": 1.39, "range": "0.13 eV, 9% of their mean size (0.04 eV without RPBE)"}, "reaction_energy_eV": {"rev-vdW-DF2": 0.36, "r²SCAN+rVV10": 0.5, "optB88-vdW": 0.38, "RPBE": 0.44, "range": "0.14 eV, 33% of their mean size (0.14 eV without RPBE)", "signs": "agree"}, "rates": {"about": "By transition-state theory, at kT/h over the highest in free energy of the top and the two sides, with no tunnelling, diffusion or count of equivalent paths. Where two fragments meet, a constant is per site, and is to be multiplied by both coverages. The adsorbate's atoms vibrate harmonically on a rigid slab, with imaginary modes and those under 50 cm⁻¹ raised to that, which understates the entropy of what is loosely bound.", "°C": [200, 300, 400], "forward": {"rev-vdW-DF2_zero_point_change_to_the_top_eV": -0.04, "rev-vdW-DF2_prefactor_over_the_top_at_300_°C_per_s": "3.8e+12", "log10_rate_constant_per_s": {"rev-vdW-DF2": [-2.8, -0.1, 1.8], "r²SCAN+rVV10": [-3.3, -0.5, 1.5], "optB88-vdW": [-3.2, -0.5, 1.5], "RPBE": [-1.8, 0.8, 2.5], "range": [1.5, 1.3, 1.0], "range_without_RPBE": [0.5, 0.4, 0.3]}}, "backward": {"rev-vdW-DF2_zero_point_change_to_the_top_eV": -0.01, "rev-vdW-DF2_prefactor_over_the_top_at_300_°C_per_s": "5.0e+11", "log10_rate_constant_per_s": {"rev-vdW-DF2": [-0.1, 2.0, 3.4], "r²SCAN+rVV10": [1.0, 2.8, 4.1], "optB88-vdW": [-0.3, 1.8, 3.3], "RPBE": [1.7, 3.5, 4.7], "range": [2.0, 1.7, 1.4], "range_without_RPBE": [1.3, 1.0, 0.8]}}}, "in_rev-vdW-DF2": {"apart": {"SiI2CH3*": "Si to 1 Mo; I to 1 Mo (×2)", "CH3*": "C to 1 Si", "SiI2*": "I to 1 Mo (×2); Si to 1 Mo and 1 Si"}, "along_the_path": {"before": {"eV_against_the_top_on_the_structures_mesh": -1.46, "parting_C1–Si5_Å": 1.89, "bonded": "Si to 1 Mo; I to 1 Mo (×2)"}, "top": {"eV_against_the_top_on_the_structures_mesh": 0.0, "parting_C1–Si5_Å": 2.35, "bonded": "C to 1 Si; Si to 1 Mo and 1 Si; I to 1 Mo"}, "after": {"eV_against_the_top_on_the_structures_mesh": -0.85, "parting_C1–Si5_Å": 3.81, "bonded": "C to 1 Si; Si to 1 Mo and 1 Si; I to 1 Mo"}}, "at_the_top": {"bonds_to_the_slab_Å": {"C1–Si(s)": [2.12], "Si5–Mo(s)": [2.44], "Si5–Si(s)": [2.56], "I7–Mo(s)": [3.0]}, "own_bonds_Å": {"C1–H2": 1.1, "C1–H3": 1.1, "C1–H4": 1.11, "C1–Si5": 2.35, "Si5–I6": 2.54, "Si5–I7": 2.6}, "bader_charge_e": -0.52, "bader_charges_e": {"C1": -0.67, "H2": 0.05, "H3": 0.04, "H4": 0.04, "Si5": 0.8, "I6": -0.42, "I7": -0.36}, "work_function_eV": {"clean": 4.7, "with_it": 4.68}, "d_band_centre_of_the_bonded_atoms_when_clean_eV": -0.28, "largest_move_of_a_slab_atom_Å": 0.14, "wavenumbers_cm-1": "234i 18 34 50 62 80 104 121 175 206 283 336 378 609 696 1194 1364 1367 2876 2957 3037", "structure_Å": "C1 0.00 0.00 2.16; H2 0.64 0.87 1.95; H3 -1.04 0.29 2.38; H4 0.40 -0.40 3.11; Si5 0.71 -2.21 1.81; I6 2.12 -2.50 3.91; I7 -1.67 -2.99 2.48; Si(s) -0.18 -0.52 0.11; Mo(s) 1.37 -2.53 -0.53; Mo(s) -1.73 -2.72 -0.51"}}, "run_times": ["a search for a fragment's poses with the learned potential PET-MAD (79 atoms): 204 s on 16 vCPUs (AMD EPYC).", "a search for a step's saddles with the learned potential PET-MAD (79 atoms): 1,745 s on 16 vCPUs (Intel Xeon).", "rev-vdW-DF2 search for a saddle and its ends in our DFT code, with the learned potential PET-MAD choosing the steps (79 atoms): 1,724 s on 16 vCPUs (Intel Xeon).", "rev-vdW-DF2 relaxation of a slab in our DFT code (72 atoms): 31 s on 16 vCPUs (AMD EPYC).", "rev-vdW-DF2 single point on a slab in our DFT code, with a search for lower electronic states, 3 runs (72 to 79 atoms): 15 to 646 s each on 16 vCPUs (AMD EPYC, Intel Xeon).", "r²SCAN+rVV10 single point on a slab in our DFT code, with a search for lower electronic states, 2 runs (72 to 79 atoms): 108 to 261 s each on 16 vCPUs (AMD EPYC, Intel Xeon).", "optB88-vdW single point on a slab in our DFT code, with a search for lower electronic states, 2 runs (72 to 79 atoms): 43 to 224 s each on 16 vCPUs (AMD EPYC, Intel Xeon).", "RPBE single point on a slab in our DFT code, with a search for lower electronic states, 2 runs (72 to 79 atoms): 35 to 59 s each on 16 vCPUs (AMD EPYC, Intel Xeon).", "searches for saddles and their ends with a learned potential, and not DFT (79 atoms): 6 s on one shared H100.", "rev-vdW-DF2 force constants of an adsorbate by finite differences in our DFT code, 2 runs (79 atoms): 649 to 753 s each on 16 vCPUs (AMD EPYC, Intel Xeon)."]}